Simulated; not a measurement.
{"material": "amorphous Hf₅₄Al₂₇Si₁₉ oxide", "family": "amorphous high-κ oxides", "design": {"base": "Hf", "second": "Al", "second_percent": 27, "third": "Si", "third_percent": 19, "fourth": null, "fourth_percent": 0, "nitrogen": 0}, "nominal_atomic_percent": {"Al": 9.42, "Hf": 18.85, "O": 65.1, "Si": 6.63}, "method": "One cell of this glass, which learned potentials quenched from the melt and DFT then relaxed. One cell's values scatter about the glass's. Springs kept the hot anions from pairing. So fast a quench leaves more disorder than a real glass has, and the composition may really crystallise or unmix. VASP then calculated the cells in r²SCAN+rVV10 at one k-point, without spin. A cell counts as relaxed if no force is over 0.15 eV/Å. A learned potential proposes how the ions follow a strain or a field, and directions in which it slides are pinned. That can leave one cell's modulus a fifth too high. The moduli are Voigt's averages, an upper bound. Neighbours are counted within 1.32 times the cation's usual distance to its three nearest anions, and their means are over the cations. The mean bond length averages each kind of bond's median. The formation energy is from the elements' crystals and molecules, whose runs had their own cutoff and k-meshes, with no correction. The electrons' responses are plain r²SCAN's. The spectrum is of independent electrons on a finer mesh, with the empty bands raised by HSE06's shift. Tauc's line is fitted where α is 30,000 to 200,000 per cm, and no gap is given where it ends well below the cells' lowest transitions. The index is at 633 nm, from ε∞ in a finite field, with that spectrum's dispersion.", "check_against_measurements": {"summary": "Against measurements on dense films and bulk glasses of oxides and oxynitrides, this method's mean error, and its root-mean-square error in a change, were: density 1% low and 5% (45 cases); Young's modulus 18% low and 21% (29 cases); index 1% high and 3% (34 cases); dielectric constant κ 3% low and 37% (76 cases); Tauc gap 13% low and 23% (31 cases, and 1 with no value). Over amorphous materials of all sorts, they were 1% high and 2% for 50 bond lengths, and 1% high and 13% for 53 coordination numbers. No formation energy or thermal conductivity was compared.", "properties": {"density": {"bar": "met", "least_change_taken_as_resolved": "12%"}, "Young's modulus": {"bar": "missed, with an error in a change of 21% (23% among films), against a bar of 11% and 64% for predicting no change", "least_change_taken_as_resolved": "26%"}, "refractive index": {"bar": "missed, with an error in a change of 4.1% among films, against a bar of 3.5% and 19% for predicting no change", "least_change_taken_as_resolved": "7%"}, "dielectric constant κ": {"bar": "missed, with an error in a change of 37% (45% among films), against a bar of 15% and 90% for predicting no change", "least_change_taken_as_resolved": "57%"}, "Tauc gap": {"bar": "missed, with an error in a change of 23%, against a bar of 9% and 39% for predicting no change", "least_change_taken_as_resolved": "26%"}, "mean bond length": {"bar": "missed, with an error in a change of 2.7% among films, against a bar of 2% and 22% for predicting no change", "least_change_taken_as_resolved": "4%"}, "mean coordination number": {"bar": "missed, with an error in a change of 13% (15% among films), against a bar of 10% and 69% for predicting no change", "least_change_taken_as_resolved": "17%"}}}, "atoms_in_the_cell": {"Al": 10, "Hf": 19, "O": 67, "Si": 7}, "density_g_per_cm3": 6.49, "youngs_modulus_gpa": 121.573, "mean_coordination": 5.389, "mean_bond_length_angstrom": 1.978, "formation_energy_ev_per_atom": -3.401, "static_dielectric_constant": 12.048, "refractive_index": 1.869, "tauc_gap_ev": 5.633, "bulk_modulus_gpa": 112.035, "shear_modulus_gpa": 46.08, "electronic_dielectric_constant": 3.414, "hse06_gap_between_levels_at_gamma_ev": 5.613, "failures": [], "structure_from_the_learned_potential": {"cubic_cell_side_angstrom": 10.84, "positions_angstrom": {"Al": [[10.0, 7.021, 0.412], [10.772, 5.35, 8.467], [3.952, 1.398, 7.748], [8.465, 1.447, 4.676], [2.553, 3.92, 9.241], [7.154, 1.472, 7.408], [9.517, 3.524, 5.914], [6.438, 6.749, 3.987], [10.59, 2.553, 2.88], [9.294, 1.426, 9.903]], "Hf": [[5.636, 4.346, 8.063], [4.261, 10.13, 10.385], [3.237, 6.86, 9.238], [1.307, 5.899, 2.921], [4.165, 7.044, 2.043], [8.162, 4.762, 10.308], [0.768, 2.111, 7.402], [1.85, 8.939, 1.281], [1.413, 1.514, 0.594], [9.857, 10.415, 1.776], [4.518, 6.816, 6.18], [0.372, 10.705, 4.85], [1.006, 7.079, 5.933], [7.29, 7.621, 1.199], [4.564, 4.35, 3.819], [1.008, 10.119, 8.972], [8.663, 9.779, 7.264], [8.555, 4.824, 3.088], [8.273, 6.422, 6.758]], "O": [[5.609, 2.272, 7.931], [3.423, 6.512, 0.246], [4.858, 8.465, 9.31], [9.07, 3.063, 3.959], [10.626, 6.996, 4.048], [0.336, 10.183, 0.141], [9.234, 0.089, 5.741], [3.998, 4.79, 9.044], [8.131, 2.441, 6.294], [5.07, 3.401, 2.087], [5.694, 0.686, 10.5], [6.694, 10.667, 6.814], [1.677, 2.108, 2.6], [6.618, 0.103, 2.105], [8.939, 8.182, 5.753], [6.775, 1.502, 4.199], [4.248, 0.973, 3.047], [2.649, 2.702, 7.859], [7.602, 5.044, 8.155], [4.293, 0.566, 6.297], [6.643, 4.939, 3.784], [0.868, 8.933, 5.438], [5.847, 5.825, 1.414], [7.626, 3.869, 1.459], [2.156, 8.603, 9.751], [5.623, 10.064, 4.413], [0.826, 10.041, 2.638], [2.129, 0.651, 4.656], [3.924, 8.875, 1.142], [8.997, 3.119, 9.898], [5.992, 7.934, 2.682], [8.413, 0.405, 0.282], [2.722, 0.051, 0.639], [3.158, 5.179, 2.577], [8.408, 0.727, 8.459], [6.63, 6.882, 5.732], [1.818, 5.685, 4.847], [5.355, 6.535, 8.109], [1.581, 5.372, 8.987], [9.277, 9.347, 3.434], [3.398, 2.954, 4.494], [9.121, 8.519, 0.887], [8.176, 6.982, 3.448], [8.744, 5.987, 1.186], [10.35, 1.742, 1.215], [9.897, 0.914, 3.474], [4.792, 8.76, 6.441], [0.693, 7.128, 1.157], [0.955, 0.193, 7.08], [0.051, 2.354, 5.576], [10.395, 6.521, 7.217], [0.238, 1.313, 9.361], [10.707, 4.383, 2.633], [10.204, 9.274, 8.379], [6.181, 4.067, 10.31], [7.464, 8.178, 8.021], [4.917, 4.729, 6.227], [2.164, 3.065, 10.64], [9.817, 6.003, 9.786], [2.706, 7.066, 7.109], [8.94, 5.128, 5.402], [3.241, 0.224, 8.877], [6.601, 9.252, 0.17], [6.985, 6.837, 10.159], [10.421, 3.845, 7.568], [4.611, 6.492, 4.172], [2.409, 7.706, 2.842]], "Si": [[5.298, 10.203, 5.992], [6.858, 10.817, 0.52], [9.321, 7.948, 4.164], [5.772, 0.512, 3.43], [6.031, 4.208, 1.117], [2.9, 1.652, 3.693], [6.245, 7.652, 8.965]]}}, "structure_relaxed_by_dft": {"cubic_cell_side_angstrom": 10.804, "positions_angstrom": {"Al": [[9.958, 7.02, 0.403], [10.711, 5.307, 8.451], [3.952, 1.395, 7.709], [8.431, 1.443, 4.658], [2.546, 3.903, 9.199], [7.148, 1.464, 7.393], [9.482, 3.52, 5.879], [6.411, 6.747, 3.981], [10.547, 2.548, 2.872], [9.3, 1.444, 9.875]], "Hf": [[5.623, 4.322, 8.047], [4.262, 10.088, 10.346], [3.214, 6.833, 9.21], [1.31, 5.876, 2.909], [4.142, 7.024, 2.047], [8.125, 4.755, 10.295], [0.779, 2.103, 7.326], [1.846, 8.905, 1.251], [1.426, 1.526, 0.603], [9.82, 10.391, 1.749], [4.496, 6.788, 6.163], [0.341, 10.631, 4.78], [1.004, 7.03, 5.93], [7.252, 7.598, 1.207], [4.552, 4.331, 3.846], [1.018, 10.1, 8.93], [8.648, 9.74, 7.246], [8.535, 4.835, 3.093], [8.238, 6.399, 6.752]], "O": [[5.601, 2.251, 7.912], [3.378, 6.499, 0.263], [4.831, 8.417, 9.286], [9.02, 3.062, 3.94], [10.58, 6.918, 4.044], [0.32, 10.151, 0.127], [9.192, 0.093, 5.717], [3.978, 4.79, 9.001], [8.105, 2.436, 6.275], [5.043, 3.374, 2.104], [5.668, 0.721, 10.477], [6.674, 10.622, 6.813], [1.663, 2.098, 2.609], [6.621, 0.087, 2.103], [8.91, 8.152, 5.75], [6.736, 1.504, 4.191], [4.225, 0.94, 3.027], [2.655, 2.689, 7.821], [7.578, 5.019, 8.135], [4.286, 0.581, 6.245], [6.619, 4.944, 3.767], [0.844, 8.87, 5.412], [5.819, 5.81, 1.407], [7.594, 3.866, 1.454], [2.145, 8.577, 9.734], [5.627, 10.008, 4.401], [0.834, 10.043, 2.605], [2.113, 0.607, 4.642], [3.917, 8.858, 1.142], [9.002, 3.136, 9.86], [5.96, 7.927, 2.676], [8.39, 0.423, 0.268], [2.699, 0.041, 0.589], [3.155, 5.157, 2.578], [8.41, 0.73, 8.438], [6.603, 6.877, 5.719], [1.846, 5.651, 4.84], [5.353, 6.5, 8.075], [1.553, 5.341, 8.964], [9.345, 9.334, 3.469], [3.383, 2.921, 4.503], [9.082, 8.51, 0.908], [8.139, 6.998, 3.431], [8.724, 5.983, 1.197], [10.317, 1.743, 1.192], [9.826, 0.921, 3.438], [4.763, 8.731, 6.445], [0.679, 7.107, 1.155], [0.927, 0.188, 7.033], [0.054, 2.362, 5.501], [10.341, 6.473, 7.196], [0.268, 1.324, 9.315], [10.673, 4.366, 2.618], [10.187, 9.219, 8.355], [6.142, 4.045, 10.272], [7.447, 8.155, 8.005], [4.903, 4.702, 6.197], [2.203, 3.061, 10.615], [9.765, 5.999, 9.754], [2.687, 7.048, 7.111], [8.892, 5.121, 5.367], [3.252, 0.201, 8.818], [6.57, 9.234, 0.151], [6.963, 6.805, 10.134], [10.381, 3.817, 7.526], [4.589, 6.478, 4.162], [2.386, 7.688, 2.836]], "Si": [[5.284, 10.165, 5.98], [6.838, 10.802, 0.51], [9.309, 7.918, 4.167], [5.75, 0.497, 3.417], [5.991, 4.182, 1.121], [2.884, 1.623, 3.696], [6.224, 7.622, 8.94]]}}, "run_times": ["melt and quench on the learned potential PET-MAD-S 1.6 (with VASP's single points, to correct its pressure), 6 runs (98 to 103 atoms): 4,971 to 8,183 s each on 4 vCPUs (AMD EPYC, Intel Xeon).", "r²SCAN+rVV10 relaxation in VASP, 6 runs (98 to 103 atoms): 205 to 461 s each on 16 vCPUs (AMD EPYC, Intel Xeon).", "r²SCAN response to a field in VASP, 4 runs (98 to 103 atoms): 677 to 2,531 s each on 16 vCPUs (AMD EPYC, Intel Xeon).", "r²SCAN+rVV10 force constants in VASP, 4 runs (98 to 103 atoms): 644 to 779 s each on 16 vCPUs (AMD EPYC).", "r²SCAN+rVV10 elastic constants in VASP, 6 runs (98 to 103 atoms): 843 to 1,325 s each on 16 vCPUs (AMD EPYC, Intel Xeon).", "HSE06 levels in VASP, 4 runs (98 to 103 atoms): 119 to 224 s each on 16 vCPUs (AMD EPYC, Intel Xeon).", "r²SCAN optical spectrum in VASP, 4 runs (98 to 103 atoms): 490 to 801 s each on 16 vCPUs (AMD EPYC, Intel Xeon).", "r²SCAN response to a field in VASP (again, by damped steps, as the Born charges had missed their sum rule) (100 atoms): 1,581 s on 16 vCPUs (Intel Xeon)."]}